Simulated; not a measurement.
{"formula": "Mg2Rh3Te", "space_group": "P-3m1", "property": "a calculation that gave no result", "of": {"calculation": "magnetocrystalline anisotropy", "settings": {"functional": "r2SCAN", "self-consistent": false}}, "method": {"name": "magnetocrystalline anisotropy, for the crystal as relaxed in r²SCAN", "program": "dft"}, "notes": ["The remaining notes are on the crystal's structure and ground state.", "The magnetic orders were compared without spin–orbit coupling, which is strong on Rh, and can change which is lowest."], "caution": "The crystal's structure or ground state is in some doubt; see the notes after the results.", "structure": {"cell": {"a": 4.464, "c": 5.409}, "sites": [["Mg", "2d", "1/3", "2/3", 0.1478], ["Rh", "1a", 0, 0, 0], ["Rh", "2d", "1/3", "2/3", 0.6549], ["Te", "1b", 0, 0, 0.5]], "relaxed_in": "r²SCAN", "starting_structure": "a calculated one from the Open Quantum Materials Database"}, "ground_state": {"method": "r²SCAN", "program": "dft", "energy_above_hull_meV_per_atom": 81, "magnetic_order": "ferromagnetic"}, "notes_on_the_results": {"notes": ["The anisotropy is not settled, since the spins' response to spin–orbit coupling could not be solved.", "The remaining notes are on the crystal's structure and ground state.", "DFT often gives a metal weak moments that the real one lacks, so this one's may not be real."]}, "run_times": {"this_calculation": ["r²SCAN single point with force-theorem magnetic anisotropy, stopped by an error (6 atoms, 525 k-points, spin-polarised): 15 s on 16 vCPUs (AMD EPYC)."]}}